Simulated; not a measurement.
{"formula": "Ag5(AsO4)Se", "space_group": "P4/nmm", "property": "band gap under pressure", "method": {"name": "r²SCAN, from cells of slightly less and more volume with the shape and atoms relaxed, at 0 K", "program": "dft", "known_error": "In our tests of r²SCAN on nine mostly stiff crystals without moments, the gap's dE/d ln V was on average 1.0 eV from the measured one and its dE/dP 7 meV per GPa, though a soft crystal's error per GPa can be many times that."}, "notes": ["The remaining notes are on the crystal's structure and ground state.", "r²SCAN puts Cu's and Ag's filled d levels too high, so such a compound's gap is typically 0.8 to 1.5 eV too narrow, and can close."], "caution": "Some of these results are doubtful; see the notes after them.", "values": {"gap_slope_with_pressure_meV_per_GPa": -15.1, "gap_slope_with_log_volume_eV": 0.97, "least_direct_gap_slope_with_log_volume_eV": -0.08, "hydrostatic_bulk_modulus_GPa": 64.3}, "structure": {"origin_choice": 2, "cell": {"a": 7.018, "c": 7.299}, "sites": [["Ag", "2c", 0.25, 0.25, 0.0299], ["Ag", "8j", 0.0346, 0.0346, 0.3056], ["As", "2a", 0.75, 0.25, 0], ["O", "8i", 0.25, 0.5525, 0.8654], ["Se", "2c", 0.25, 0.25, 0.5016]], "relaxed_in": "r²SCAN", "starting_structure": "a guess, made by putting other elements into another crystal's structure, and relaxing or resizing it with learned potentials"}, "ground_state": {"method": "r²SCAN", "program": "dft", "energy_above_hull_meV_per_atom": 0, "band_gap_eV": 0.38, "magnetic_order": "none"}, "notes_on_the_results": {"notes": ["With 1% less and more volume (steps of 0.01 in ln V), and the shape and atoms relaxed, the pressure changes by +0.67 and −0.62 GPa, which is a bulk modulus of 64.3 GPa. Each 1% of volume changes a by 0.37% and c by 0.26%.", "The r²SCAN gap changes by −9 meV when squeezed and by +10 meV when stretched, so dE/d ln V is 0.97 eV and dE/dP is −15.1 meV per GPa.", "The least direct gap changes by +1 meV when squeezed and by −1 meV when stretched, so its dE/d ln V is −0.08 eV and its dE/dP is 1.2 meV per GPa.", "A slope of under 1 eV in the volume is within the method's error, so even its sign is unsure."]}, "run_times": {"this_property": ["r²SCAN relaxation in a fixed cell, 5 runs (22 atoms, 108 k-points): from 11 s (1 step) to 25 s (4 steps) on 16 vCPUs (AMD EPYC), summing to 88 s.", "r²SCAN single point with band energies, 3 runs (22 atoms, 108 k-points): from 13 s (bands at 21 k-points) to 14 s (bands at 30 k-points) on 16 vCPUs (AMD EPYC), summing to 40 s.", "Together these used 34 vCPU-minutes."]}}